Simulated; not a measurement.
{"formula": "Hf2BiAs", "space_group": "P6_3/mmc", "property": "electric field gradients and quadrupole couplings", "method": {"name": "r²SCAN", "program": "dft", "known_error": "In our tests on 74 crystals, 83 quadrupole couplings of various elements lay typically 10% from the measured ones, and within 25% four times in five, though small ones can be far off."}, "notes": ["The gradients are for atoms at rest. Vzz is the tensor's principal value of largest size. A coupling is the size of eQVzz/h, for the isotope's tabulated quadrupole moment Q (Stone, IAEA, INDC(NDS)-0833, 2021, and for Bi arXiv:2503.19488). The gradients are calculated with harder PAW data than usual, which can change the gradients at elements other than Bi by about a tenth.", "Spin–orbit coupling is left out, which can move the gradients at and beside Hf and Bi. In our tests it moved some heavy elements' by next to nothing, and Bi's in Bi₂Se₃ by over half."], "caution": "Some of these results are doubtful; see the notes after them.", "structure": {"cell": {"a": 3.939, "c": 13.335}, "sites": [["Hf", "4f", "1/3", "2/3", 0.603], ["Bi", "2c", "1/3", "2/3", 0.25], ["As", "2a", 0, 0, 0]], "relaxed_in": "r²SCAN", "starting_structure": "a calculated one, made by putting other elements into a structure from the Materials Project or the Crystallography Open Database and relaxing it with the learned potential PET-OMat"}, "values": {"sites": {"Hf": {"Vzz_1e21_V_per_m2": -4.96, "asymmetry": 0.0, "isotope": "177Hf", "quadrupole_coupling_size_MHz": 404, "highest_NQR_line_MHz": 86.6}, "Bi": {"Vzz_1e21_V_per_m2": -8.77, "asymmetry": 0.0, "Vzz_axis": "along c", "isotope": "209Bi", "quadrupole_coupling_size_MHz": 89.5, "highest_NQR_line_MHz": 14.9}, "As": {"Vzz_1e21_V_per_m2": 0.45, "asymmetry": 0.0, "isotope": "75As", "quadrupole_coupling_size_MHz": 3.42, "highest_NQR_line_MHz": 1.71}}}, "ground_state": {"method": "r²SCAN", "program": "dft", "energy_above_hull_meV_per_atom": 0, "magnetic_order": "none"}, "notes_on_the_results": {"notes": ["By Löwdin's projections, Bi's p orbital along the axis of Vzz holds 1.27 electrons, and the two across it 1.21 each on average. These counts move charge from anions to cations, so they compare only between sites with like neighbours, and to about 0.03 electron. In our tests an imbalance of under 0.2 electron followed the gradient poorly.", "At Hf and As, a coarser mesh of k-points may change the gradient by up to a quarter, or by 0.04 × 10²¹ V/m² where it is small."]}, "run_times": {"this_property": ["r²SCAN single point with electric field gradients (8 atoms, 2,646 k-points, 800 eV cutoff): 35 s on 16 vCPUs (AMD EPYC).", "r²SCAN single point with electric field gradients (8 atoms, 1,280 k-points, 800 eV cutoff): 52 s on 4 vCPUs (AMD EPYC).", "r²SCAN single point (8 atoms, 676 k-points): 26 s on 4 vCPUs (AMD EPYC).", "Together these used 15 vCPU-minutes."]}}